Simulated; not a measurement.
{"formula": "SrCa8Pd6", "space_group": "R-3", "property": "relaxed structure and formation energy", "method": {"name": "r²SCAN", "program": "dft", "known_error": "On alloys and other crystals with few anions or none in our tests, it missed measured formation enthalpies by 0.05 eV per atom and volumes by 1.5% on average. Its competing phases and elements may have used any of our builds. Put on one zero, their energies agreed within 0.13 meV per atom in nine of ten, but about one magnetic run in fifty ended in another state."}, "notes": ["A learned potential took the relaxation's first steps, and DFT finished it. No distortion of lower symmetry was looked for, except any that an order of spins or orbitals brings, so the crystal may be unstable against one.", "The hull is built from a list of measured and predicted phases of these elements, in the same method. Most of those were relaxed by a learned potential and then loosely by DFT, which in a few left the potential's cell as it was.", "In our tests the cohesive energies of 22 transition metals missed by 0.4 eV per atom on average, and a compound carries its elements' errors in proportion.", "The states at the Fermi level are averaged over about 0.1 eV.", "A label such as Ca1 counts that element's sites, in the structure's order.", "The formation energy is relative to fcc Sr (ferromagnetic in r²SCAN, unlike the real metal; the moments lower that metal by about 8 meV per Sr atom), fcc Ca and fcc Pd (ferromagnetic in r²SCAN, unlike the real metal; the moments lower that metal by about 10 meV per Pd atom).", "Our list of phases has no other structure of this formula, so none was compared."], "structure": {"cell": {"a": 8.705, "c": 18.191}, "sites": [["Sr", "3a", 0, 0, 0], ["Ca", "6c", 0, 0, 0.3354], ["Ca", "18f", 0.0039, 0.3416, 0.8885], ["Pd", "18f", 0.0002, 0.3396, 0.0534]], "relaxed_in": "r²SCAN", "before_relaxation": {"source": "a calculated one from the Alexandria database", "space_group": "R-3", "cell": {"a": 8.78, "c": 18.265}, "sites": [["Sr", "3a", 0, 0, 0], ["Ca", "6c", 0, 0, 0.3349], ["Ca", "18f", 0.0032, 0.3404, 0.8886], ["Pd", "18f", 0.0002, 0.3399, 0.0541]]}}, "values": {"formation_energy_eV_per_atom": -0.547, "energy_above_hull_meV_per_atom": 65, "cohesive_energy_eV_per_atom": 3.42, "band_gap_eV": 0.0, "states_at_fermi_level_per_eV_per_atom": 0.41, "unenhanced_sommerfeld_coefficient_mJ_per_K2_per_mol_of_atoms": 0.97, "density_g_per_cm3": 4.37, "volume_Å3_per_atom": 26.53, "magnetic_order": "none", "dimensions_of_bonding": 3, "is_polar": false, "nearest_neighbours_Å": {"Ca–Pd": 2.99, "Sr–Pd": 3.11}, "neighbours": {"Sr": "6 Pd at 3.11 Å and 6 Ca at 3.58 Å", "Ca1": "6 Pd (3 at 3.02 and 3 at 3.05 Å) and 6 Ca at 3.52 Å", "Ca2": "5 Pd at 2.99 to 3.16 Å, 5 Ca (2 at 3.52 and 3 at 3.53 Å) and 1 Sr at 3.58 Å", "Pd": "7 Ca at 2.99 to 3.16 Å, 1 Sr at 3.11 Å and 1 Pd at 3.40 Å"}, "lowest_mixture_of_other_formulas": [{"formula": "Ca3Pd2", "space_group": "R-3", "share_of_atoms": 0.889, "formation_energy_eV_per_atom": -0.621, "structure_is_from": "the Materials Project"}, {"formula": "Sr3Pd2", "space_group": "R-3", "share_of_atoms": 0.111, "formation_energy_eV_per_atom": -0.538, "structure_is_by_analogy": true}], "energy_above_that_mixture_meV_per_atom": 65}, "notes_on_the_results": {"notes": ["No lower state came from starting with parallel spins."]}, "run_times": {"relaxation_and_ground_state": ["The learned potential PET-MAD, first guess at the structure, which DFT may not use (15 atoms): 13 s on 4 vCPUs (Intel Xeon).", "r²SCAN single point, 2 runs (15 atoms): 36 s (80 k-points, light settings) and 42 s (3×3×3 k-mesh, spin-polarised) on 4 vCPUs (Intel Xeon).", "r²SCAN single point, 3 runs (15 atoms): from 10 s (80 k-points, spin-polarised, light settings) to 39 s (324 k-points) on 16 vCPUs, summing to 83 s.", "r²SCAN relaxation (15 atoms, 98 k-points, 4 steps): 8 s on 16 vCPUs (AMD EPYC).", "r²SCAN single point with band energies (15 atoms, 5×5×5 k-mesh, bands at 112 k-points): 49 s on 16 vCPUs (Intel Xeon).", "Together these used 43 vCPU-minutes."]}}